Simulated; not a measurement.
{"formula": "Cu2Cr3HfS8", "space_group": "Pmna", "property": "magnetic moments under pressure", "method": {"name": "r²SCAN, from cells of slightly less and more volume with the shape and atoms relaxed, at 0 K", "program": "dft", "known_error": "In our tests of r²SCAN on three strongly magnetic metals, the net moment's fall with pressure was within 12% of the measured one in two of them, but three times too small in YFe₂, and in 29 crystals whose d ln m/d ln V was 1 or more, another meta-GGA found no magnetic order in half, and typically differed by a factor of two in the rest."}, "notes": ["The values leave out spin–orbit coupling.", "The remaining notes are on the crystal's structure and ground state.", "Without a U, r²SCAN can turn an insulating sulfide or selenide with moments into a metal, as r²SCAN did GaV₄S₈ in our tests, though most such metals had no gap in HSE06 either.", "r²SCAN can give a metal moments that are too large, or that the real one lacks, and can choose the wrong order."], "values": {"log_moment_slope_with_log_volume": 0.59, "hydrostatic_bulk_modulus_GPa": 93.0}, "structure": {"cell": {"a": 7.101, "b": 7.036, "c": 9.983}, "sites": [["Cu", "4h", 0, 0.2369, 0.3737], ["Cr", "2a", 0, 0, 0], ["Cr", "4g", 0.25, 0.748, 0.25], ["Hf", "2d", 0, 0.5, 0], ["S", "4h", 0, 0.0215, 0.7603], ["S", "4h", 0, 0.488, 0.747], ["S", "8i", 0.2429, 0.2387, 0.9916]], "relaxed_in": "r²SCAN", "starting_structure": "a guess, made by putting other elements into another crystal's structure, and relaxing or resizing it with learned potentials"}, "ground_state": {"method": "r²SCAN", "program": "dft", "energy_above_hull_meV_per_atom": 0, "magnetic_order": "ferromagnetic"}, "notes_on_the_results": {"notes": ["With 2% less and more volume (steps of 0.02 in ln V), and the shape and atoms relaxed, in the same magnetic order, the pressure changes by +1.95 and −1.77 GPa, which is a bulk modulus of 93.0 GPa. Each 1% of volume changes a by 0.32%, b by 0.35% and c by 0.33%.", "The integral of the spin density's size, which is 0.76 μB per atom, changes by −1.19% when squeezed and by +1.18% when stretched, so d ln m/d ln V is 0.59. The net moment changes by −0.010 and +0.009 μB per formula unit.", "The remaining notes are on the crystal's structure and ground state.", "The ground state's Fermi level lies about 0.4 eV below a gap of about 0.3 eV, with 2 holes between them for every 28 atoms."]}, "run_times": {"this_property": ["r²SCAN relaxation in a fixed cell, 6 runs (28 atoms, 200 k-points, spin-polarised): from 81 s (2 steps) to 2.2 min (4 steps) on 16 vCPUs, summing to 11 min."]}}